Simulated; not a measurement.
{"formula": "YCrO4", "space_group": "I4_1/amd", "property": "the elastic constants, and the bulk, shear and Young's moduli", "method": {"name": "small strains, starting from the crystal as relaxed in PBE", "program": "our DFT code", "run_in": "PBE", "as_run": ["Our DFT code strained the relaxed crystal, in PBE."], "in_general": "The cell is strained slightly along each independent direction, its atoms are relaxed, and the elastic constants are read from the stresses, in the ground state's own method and magnetic order. The moduli are Hill's means for a dense polycrystal at 0 K. They say how a perfect crystal gives at first, and nothing of when it yields or breaks. Our DFT code, VASP or ABINIT gives the forces and stresses, and our own scripts fit the constants to them. Outside our DFT code they also relax the atoms, and they correct VASP's stress for its cutoff.", "caveats": ["The ground state's runs didn't search the filling of the open d or f shell, so a state of lower energy, perhaps with a gap, may have been missed."]}, "notes": ["Our DFT code strained the relaxed crystal, in PBE."], "caution": "Some of these results are doubtful; see the notes after them.", "values": {"bulk_modulus_in_GPa": 124, "shear_modulus_in_GPa": 45, "Young's_modulus_in_GPa": 121}, "structure": {"origin_choice": 2, "cell": {"a": 7.173, "c": 6.273}, "sites": [["Y", "4a", 0, 0.75, 0.125], ["Cr", "4b", 0, 0.25, 0.375], ["O", "16h", 0, 0.0672, 0.2014]], "relaxed_in": "PBE", "starting_structure": "a measured one from the Crystallography Open Database"}, "notes_on_the_results": {"notes": ["Elastic constants in GPa (atoms relaxed under strains of about 2%, x along a and y in the plane of a and b): C₁₁ = 205, C₁₂ = 53.4, C₁₃ = 84.4, C₃₃ = 287, C₄₄ = 45.0, C₆₆ = 16.0.", "A polycrystal, by Hill's mean: bulk modulus 124 GPa, shear modulus 45.3 GPa, Young's modulus 121 GPa, Poisson's ratio 0.34. The crystal is so anisotropic that the mean is only a rough guide, since Reuss's and Voigt's bounds put the shear modulus between 37.6 and 52.9 GPa."]}, "run_times": {"this_calculation": ["Our DFT code, PBE relaxation in a fixed cell for the elastic constants, 5 runs (12 atoms, 12×12×12 k-mesh, spin-polarised): from 20 s (2 steps) to 7.5 min (7 steps) on 16 vCPUs (AMD EPYC), summing to 13 min."]}}